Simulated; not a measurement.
{"material": "amorphous Zr₃₆Ti₂₇Hf₂₂Y₁₅ oxide", "nominal_atomic_percent": {"Hf": 7.52, "O": 65.81, "Ti": 9.23, "Y": 5.13, "Zr": 12.31}, "how_its_cells_were_made": "The learned potential PET-MAD-S 1.6 cooled 6 melts of about 99 atoms (starting temperature 3900 to 4400 K) at 86 to 96 K/ps, with its pressure corrected to DFT's, to 45% of their starting temperature, and then to 300 K in a few ps. VASP, in r²SCAN+rVV10 without spin, then relaxed each glass's atoms and volume at 0 K. Springs kept the hot anions from pairing. So fast a quench leaves more disorder than a real glass has, and the composition may really crystallise or unmix.", "cell": "Number 3 of 6. One cell's values scatter about the glass's.", "atoms_in_the_cell": {"Hf": 7, "O": 65, "Ti": 9, "Y": 6, "Zr": 12}, "structure": {"method": "A learned potential's quench, last relaxed in r²SCAN+rVV10 by our DFT code.", "cubic_cell_side_angstrom": 10.703, "positions_angstrom": {"Hf": [[4.56, 7.85, 10.2], [1.15, 1.01, 1.07], [8.96, 8.94, 7.35], [8.39, 0.71, 2.07], [3.52, 4.85, 9.41], [4.51, 0.08, 1.14], [1.62, 9.0, 9.24]], "O": [[1.9, 4.23, 8.22], [8.64, 10.62, 10.7], [2.64, 7.02, 9.8], [5.15, 5.99, 9.47], [9.88, 5.42, 7.93], [5.87, 9.27, 0.31], [6.37, 3.46, 2.7], [2.7, 7.14, 1.98], [8.21, 7.69, 0.99], [10.67, 7.67, 1.81], [0.58, 10.03, 10.69], [4.71, 9.16, 2.54], [0.33, 8.96, 7.67], [7.12, 9.83, 6.83], [9.36, 4.01, 2.96], [2.49, 10.44, 1.98], [5.31, 6.79, 1.09], [10.24, 1.7, 2.24], [5.63, 8.27, 8.58], [2.92, 1.7, 0.11], [7.88, 1.55, 3.89], [5.92, 2.7, 5.17], [6.23, 5.37, 5.8], [4.66, 3.3, 8.59], [10.08, 2.43, 7.99], [8.58, 8.42, 9.32], [2.41, 4.57, 0.34], [7.88, 2.17, 0.69], [5.23, 7.79, 6.0], [0.97, 8.61, 4.08], [8.93, 6.47, 4.47], [3.95, 5.77, 7.28], [10.61, 2.06, 10.51], [3.15, 2.11, 6.93], [7.35, 1.85, 8.5], [1.13, 5.25, 2.8], [4.91, 3.88, 0.32], [8.74, 3.52, 9.66], [9.09, 0.12, 8.12], [3.31, 7.08, 4.46], [1.89, 2.6, 2.27], [9.72, 9.18, 5.45], [6.54, 6.17, 3.16], [0.75, 0.83, 5.61], [10.27, 5.2, 0.35], [4.99, 0.21, 7.84], [0.45, 3.74, 6.0], [8.38, 3.27, 6.16], [3.44, 9.66, 10.17], [0.16, 7.64, 10.06], [7.81, 7.24, 6.96], [1.84, 0.46, 8.43], [5.64, 0.29, 4.87], [5.42, 1.17, 10.26], [4.39, 1.79, 2.37], [7.51, 8.64, 3.73], [1.45, 6.66, 6.38], [3.11, 9.72, 5.05], [2.75, 4.35, 4.79], [4.05, 4.63, 2.51], [7.37, 4.82, 0.59], [6.4, 0.32, 2.16], [2.92, 8.69, 7.33], [7.21, 4.85, 8.43], [9.43, 9.74, 2.22]], "Ti": [[0.8, 5.13, 7.09], [2.78, 5.59, 3.45], [5.9, 1.66, 3.52], [3.37, 3.22, 1.42], [8.82, 3.89, 7.78], [5.9, 5.0, 1.76], [3.23, 7.17, 6.32], [9.65, 8.89, 0.37], [9.16, 1.46, 9.42]], "Y": [[7.45, 1.21, 6.13], [8.7, 6.21, 9.93], [7.65, 4.17, 4.31], [0.54, 3.34, 3.81], [6.77, 10.21, 9.19], [4.36, 3.77, 6.16]], "Zr": [[6.57, 3.18, 9.94], [9.46, 3.49, 1.01], [2.83, 8.81, 3.15], [9.72, 8.14, 3.56], [1.12, 9.57, 5.86], [4.88, 9.78, 6.21], [1.16, 1.96, 7.15], [6.03, 6.42, 7.66], [7.11, 7.13, 4.99], [3.75, 1.34, 8.84], [6.51, 8.16, 1.99], [1.18, 6.39, 0.8]]}}, "density": {"method": "The volume that VASP's r²SCAN+rVV10 gave after the learned potential's quench.", "known_error": "It was 4% from the measured density (root mean square) in 45 oxide glasses and dense films.", "g_per_cm3": 5.89}, "thermal_conductivity": {"method": "Calculated by the harmonic theory of Allen and Feldman, in r²SCAN+rVV10 without spin, by our plane-wave PAW DFT code. That relaxed the cell's atoms again at its volume, to 0.003 eV/Å, and found its force constants by perturbation theory, at 500 eV and Γ. They were interpolated to 4×4×4 wavevectors, with the long-ranged forces of the Born charges. A mode's diffusivity sums its couplings to the others by the heat flux, and we gave that sum's delta function a Gaussian's standard deviation of 1.1 meV, which is four spacings of the lower half of the modes. The modes have Bose–Einstein statistics, and the structure is frozen at every temperature. Anharmonicity, the long free paths of sound waves, any electrons' heat and a film's interfaces are left out.", "known_error": "It usually reads low, and it failed its check on films. For about 55 bulk oxide glasses at room temperature, it gave a median 0.8 of the measured value, and 0.65 to 1.1 for eight in ten. About a quarter of those were measured as diffusivities, which we multiplied by our own heat capacities. For 19 oxide and nitride films the median was 0.8 too, but that range was 0.5 to 1.6, and it predicted the changes between one laboratory's films no better than assuming none. In–Zn and In–Ga–Zn oxides read 0.45 to 0.75, and no oxide of Hf or Zr could be checked. Other temperatures are nearly unchecked, and the cold values can be much lower still, as Si₃N₄'s was at 100 K.", "cautions": ["Some of these results are doubtful; see the notes after them."], "at_300_k_w_per_m_k": 0.974, "along_x_y_and_z_at_300_k_w_per_m_k": [0.981, 0.969, 0.971], "by_temperature_w_per_m_k": {"100 K": 0.458, "150 K": 0.655, "200 K": 0.799, "250 K": 0.901, "300 K": 0.974, "400 K": 1.06, "500 K": 1.11, "600 K": 1.14}, "notes_on_the_results": {"cautions": ["In this cell, some interpolated modes away from Γ are imaginary, and are left out."]}}, "dielectric_response": {"method": "Perturbation theory in r²SCAN+rVV10 by our DFT code, on a shifted 2×2×2 mesh, with the ions' part from the harmonic modes at Γ. One soft mode can dominate that part in a cell.", "known_error": "These weren't themselves checked against measurements. In 356 oxide cells both constants were a median 2% above those of a method in VASP, whose static constant erred by about 25% against measured oxides. That one was 1.6 to 1.8 times too high for five of nine films with much La or Zr, and only 0.4 to 0.6 of the four highest measured constants, those of Nb₂O₅, SrTa₂O₆, LaLuO₃ and a bismuth borate.", "electronic_dielectric_constant": 4.72, "static_dielectric_constant": 24.0, "mean_born_charges_e": {"Hf": 5.16, "O": -2.56, "Ti": 4.94, "Y": 3.98, "Zr": 5.18}}, "run_times": ["r²SCAN+rVV10 relaxation, perturbation theory with a field and Allen–Feldman sums in our DFT code (99 atoms): 607 s on 16 vCPUs (AMD EPYC)."]}